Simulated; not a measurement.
{"material": "amorphous Hf₀.₉P₀.₁O₂.₀₅ on 3C-SiC", "family": "amorphous insulators on silicon, germanium and other cubic channels", "design": {"channel": "3C-SiC", "host": "Hf", "guest": "P", "share": 0.1, "nitrogen": 0}, "what": "one cell of amorphous Hf₀.₉P₀.₁O₂.₀₅", "formula": "Hf32O74P4", "method": "Quenched from the melt with the learned potential PET-MAD, which also gave the vibrations, and relaxed with its cell in r²SCAN (our DFT code). The gap with vibrations is from one snapshot, so its difference from the gap at rest is noisy. A gap is at Γ. It passes over one filled level for every 20 anions, and up to as many empty ones that are spread over fewer than ten atoms. The optical permittivity is from r²SCAN in VASP.", "check_against_measurements": {"summary": "This method failed its check, against internal photoemission from one group on 12 channels and photoemission from seven groups on silicon. Between channels, a change in the insulator's conduction edge over the channel's valence edge was 0.68 eV off (root mean square), where 0.5 was allowed and predicting no change gives 0.70. A change of insulator was 0.69 eV off for electrons, against 0.64, and 0.87 for holes, against 0.92. Without silica, both were about twice as far off as predicting no change. Against internal photoemission, the conduction edges of insulators other than silica lay 0.5 eV too low on silicon, on average, and 0.5 eV too high on germanium. Barriers for holes were 0.7 eV too high on average, and Al₂O₃'s and HfO₂'s on silicon 0.9 to 2.3 eV too high. Nine of the alloy channels weren't compared, SiGe among them. The channel's gap, which the barrier for electrons subtracts, is unchecked, as are the density, the permittivity and the bonds.", "properties": {}}, "caveats": ["By our own rule, a cell is partly crystallised if its cations' strongest Bragg peak is over half a perfect crystal's. Glassy ones have 0.15 to 0.4 of it, and some lie between.", "The hybrid's gaps of these glasses can miss those of real films by about 2 eV either way. Silica's is 9.9 eV against a measured 8.9 (Afanas'ev and Stesmans, 2000)."], "quench_ps": 14.4, "partly_crystallised": false, "density_g_cm3": 7.785, "optical_permittivity_zz": 3.699, "gap_ev": {"r2scan": 4.635, "hse06": 5.742, "dielectric_dependent_pbe0": 6.705, "dielectric_dependent_pbe0_with_vibrations": 6.646}, "cations": {"Hf": {"anions_around": 6.375, "median_bond_angstrom": 2.109}, "P": {"anions_around": 4.0, "median_bond_angstrom": 1.54}}, "largest_force_left_ev_angstrom": 0.02, "structure_from_learned_potential": {"lattice_angstrom": [[11.493, 0.0, 0.0], [0.0, 11.493, 0.0], [0.0, 0.0, 11.493]], "sites_fractional": [["P", 0.5964, 0.4358, 0.9029], ["O", 0.341, 0.3705, 0.1087], ["O", 0.2216, 0.4308, 0.4123], ["Hf", 0.5212, 0.718, 0.9453], ["Hf", 0.9972, 0.9005, 0.5224], ["P", 0.4223, 0.7718, 0.7186], ["O", 0.0455, 0.4184, 0.9784], ["Hf", 0.8329, 0.4666, 0.5253], ["Hf", 0.1979, 0.3057, 0.2758], ["O", 0.0838, 0.5508, 0.7775], ["Hf", 0.0409, 0.5047, 0.3279], ["O", 0.9962, 0.7868, 0.6426], ["O", 0.2356, 0.7149, 0.1626], ["Hf", 0.2131, 0.3501, 0.9562], ["Hf", 0.2392, 0.0523, 0.3785], ["Hf", 0.2316, 0.3327, 0.5646], ["O", 0.1568, 0.9945, 0.9016], ["O", 0.5948, 1.0, 0.2961], ["Hf", 0.3194, 0.6021, 0.4616], ["O", 0.0137, 0.4764, 0.5055], ["O", 0.3295, 0.1787, 0.2689], ["O", 0.1429, 0.9048, 0.4108], ["O", 0.5085, 0.8218, 0.1829], ["Hf", 0.0211, 0.6211, 0.6215], ["O", 0.1962, 0.6376, 0.6088], ["O", 0.9062, 0.6778, 0.9099], ["Hf", 0.9468, 0.1717, 0.5749], ["O", 0.8704, 0.3352, 0.8588], ["O", 0.0913, 0.2562, 0.6476], ["O", 0.5513, 0.1773, 0.0698], ["O", 0.1927, 0.2127, 0.4403], ["O", 0.8378, 0.507, 0.0383], ["O", 0.5902, 0.5679, 0.8914], ["O", 0.7049, 0.6104, 0.1976], ["P", 0.6021, 0.101, 0.9718], ["Hf", 0.5157, 0.1642, 0.5278], ["O", 0.461, 0.6253, 0.089], ["O", 0.4767, 0.3309, 0.4398], ["O", 0.3355, 0.4814, 0.6016], ["O", 0.3456, 0.8797, 0.7419], ["Hf", 0.0943, 0.7803, 0.2787], ["O", 0.2626, 0.3609, 0.7766], ["O", 0.6668, 0.4267, 0.4975], ["O", 0.1435, 0.9054, 0.1545], ["O", 0.6448, 0.9898, 0.0274], ["Hf", 0.8141, 0.6833, 0.0525], ["O", 0.2895, 0.1042, 0.7518], ["O", 0.3189, 0.0302, 0.0663], ["O", 0.8057, 0.0344, 0.2482], ["O", 0.6695, 0.7677, 0.0135], ["Hf", 0.2984, 0.552, 0.1234], ["O", 0.5781, 0.2038, 0.6923], ["O", 0.9772, 0.6475, 0.2335], ["Hf", 0.3347, 0.9885, 0.8823], ["O", 0.9618, 0.1108, 0.0684], ["O", 0.4194, 0.7346, 0.5933], ["Hf", 0.7341, 0.0539, 0.4122], ["O", 0.1585, 0.4712, 0.1981], ["O", 0.8317, 0.3044, 0.608], ["O", 0.1543, 0.6511, 0.3821], ["O", 0.5134, 0.552, 0.4323], ["O", 0.3875, 0.0418, 0.4775], ["O", 0.6776, 0.3975, 0.8057], ["Hf", 0.3341, 0.8585, 0.1395], ["O", 0.8791, 0.5275, 0.6935], ["O", 0.5965, 0.9938, 0.5175], ["O", 0.0976, 0.1029, 0.2609], ["O", 0.0753, 0.0374, 0.6057], ["O", 0.176, 0.2332, 0.101], ["Hf", 0.9482, 0.2759, 0.9939], ["Hf", 0.8194, 0.6911, 0.3328], ["Hf", 0.383, 0.2018, 0.1069], ["Hf", 0.9314, 0.5141, 0.8644], ["O", 0.5015, 0.0766, 0.8817], ["O", 0.3908, 0.8411, 0.971], ["Hf", 0.5208, 0.6546, 0.2643], ["P", 0.5625, 0.4273, 0.4147], ["O", 0.9423, 0.8191, 0.3731], ["Hf", 0.9311, 0.1663, 0.2474], ["O", 0.3724, 0.2442, 0.609], ["Hf", 0.2607, 0.544, 0.7536], ["O", 0.6029, 0.4207, 0.2853], ["O", 0.8826, 0.1795, 0.4108], ["O", 0.8968, 0.1331, 0.7378], ["Hf", 0.6791, 0.9006, 0.1775], ["O", 0.3749, 0.6701, 0.8009], ["O", 0.3701, 0.5565, 0.2824], ["Hf", 0.4147, 0.2415, 0.7785], ["O", 0.4783, 0.3795, 0.8742], ["O", 0.5409, 0.7923, 0.778], ["O", 0.6613, 0.7794, 0.3416], ["O", 0.0257, 0.3243, 0.2932], ["O", 0.6317, 0.4034, 0.028], ["O", 0.829, 0.8076, 0.1736], ["O", 0.4162, 0.7444, 0.3791], ["Hf", 0.4881, 0.9078, 0.4001], ["O", 0.2611, 0.5203, 0.9449], ["O", 0.8525, 0.6425, 0.4983], ["O", 0.3479, 0.9465, 0.288], ["Hf", 0.7417, 0.4344, 0.1702], ["Hf", 0.1169, 0.1115, 0.7625], ["Hf", 0.7547, 0.2433, 0.7557], ["O", 0.3312, 0.2113, 0.9365], ["O", 0.8489, 0.488, 0.3315], ["O", 0.8456, 0.291, 0.1458], ["O", 0.8587, 0.004, 0.5326], ["O", 0.0878, 0.216, 0.8979], ["O", 0.7002, 0.163, 0.9095], ["O", 0.6565, 0.1984, 0.4381], ["Hf", 0.1268, 0.0589, 0.0739]]}, "structure_after_r2scan": {"lattice_angstrom": [[11.246, -0.435, 0.069], [-0.435, 11.718, 0.059], [0.069, 0.059, 11.379]], "sites_fractional": [["P", 0.5899, 0.4688, 0.8925], ["O", 0.3301, 0.3812, 0.1213], ["O", 0.2259, 0.4278, 0.403], ["Hf", 0.521, 0.7441, 0.9629], ["Hf", 0.9803, 0.8885, 0.5218], ["P", 0.449, 0.806, 0.7289], ["O", 0.0329, 0.3956, 0.9761], ["Hf", 0.8473, 0.4473, 0.5469], ["Hf", 0.1961, 0.3069, 0.2702], ["O", 0.0993, 0.5481, 0.7602], ["Hf", 0.0305, 0.4951, 0.3268], ["O", 0.9958, 0.7628, 0.626], ["O", 0.2439, 0.7225, 0.1722], ["Hf", 0.2026, 0.3498, 0.9582], ["Hf", 0.2333, 0.0585, 0.3719], ["Hf", 0.2016, 0.3337, 0.5599], ["O", 0.168, 0.9943, 0.908], ["O", 0.5948, 0.9412, 0.333], ["Hf", 0.3234, 0.5874, 0.452], ["O", 0.0317, 0.4388, 0.5189], ["O", 0.3308, 0.1865, 0.2687], ["O", 0.1337, 0.9108, 0.4214], ["O", 0.5108, 0.813, 0.1595], ["Hf", 0.0564, 0.6172, 0.5939], ["O", 0.2348, 0.6546, 0.6091], ["O", 0.9198, 0.6681, 0.9013], ["Hf", 0.9211, 0.1426, 0.5955], ["O", 0.8731, 0.3356, 0.8341], ["O", 0.0745, 0.2319, 0.6542], ["O", 0.5673, 0.1899, 0.1008], ["O", 0.1815, 0.2109, 0.437], ["O", 0.8248, 0.4954, 0.0128], ["O", 0.6276, 0.5997, 0.9054], ["O", 0.6945, 0.5928, 0.1699], ["P", 0.6214, 0.1137, 0.0071], ["Hf", 0.4977, 0.1725, 0.5289], ["O", 0.4591, 0.619, 0.077], ["O", 0.4811, 0.3379, 0.4556], ["O", 0.3301, 0.4768, 0.5999], ["O", 0.3616, 0.8992, 0.7474], ["Hf", 0.1015, 0.7771, 0.2884], ["O", 0.2429, 0.3658, 0.7776], ["O", 0.6848, 0.4399, 0.4792], ["O", 0.1486, 0.9094, 0.165], ["O", 0.6655, 0.0108, 0.066], ["Hf", 0.7923, 0.6709, 0.018], ["O", 0.3079, 0.1169, 0.7642], ["O", 0.3281, 0.0474, 0.0724], ["O", 0.8032, 0.0163, 0.2624], ["O", 0.6806, 0.7981, 0.0101], ["Hf", 0.2876, 0.5604, 0.1197], ["O", 0.5569, 0.2254, 0.6944], ["O", 0.9999, 0.6446, 0.227], ["Hf", 0.3542, 0.0031, 0.891], ["O", 0.9532, 0.1011, 0.0733], ["O", 0.4673, 0.791, 0.5984], ["Hf", 0.714, 0.0468, 0.4226], ["O", 0.1456, 0.4703, 0.1938], ["O", 0.8155, 0.2859, 0.6063], ["O", 0.1476, 0.6422, 0.4046], ["O", 0.5223, 0.5484, 0.4185], ["O", 0.3645, 0.0483, 0.4919], ["O", 0.6728, 0.4133, 0.8064], ["Hf", 0.3368, 0.8749, 0.1469], ["O", 0.8866, 0.5316, 0.6873], ["O", 0.5768, 0.013, 0.5457], ["O", 0.0899, 0.1035, 0.2592], ["O", 0.0475, 0.0162, 0.6356], ["O", 0.1828, 0.2259, 0.0958], ["Hf", 0.9204, 0.2491, 0.9757], ["Hf", 0.8302, 0.6634, 0.3008], ["Hf", 0.3931, 0.2243, 0.1071], ["Hf", 0.9427, 0.5076, 0.8594], ["O", 0.5257, 0.0813, 0.9145], ["O", 0.3841, 0.8521, 0.9748], ["Hf", 0.5238, 0.656, 0.2535], ["P", 0.5706, 0.4283, 0.4068], ["O", 0.938, 0.8031, 0.3692], ["Hf", 0.9234, 0.164, 0.2511], ["O", 0.3442, 0.2514, 0.6033], ["Hf", 0.2799, 0.5509, 0.7542], ["O", 0.5965, 0.4048, 0.2764], ["O", 0.8754, 0.165, 0.4217], ["O", 0.8331, 0.1171, 0.7444], ["Hf", 0.6992, 0.8829, 0.1873], ["O", 0.3983, 0.6907, 0.7934], ["O", 0.3659, 0.5592, 0.2758], ["Hf", 0.4017, 0.2851, 0.7647], ["O", 0.4648, 0.452, 0.8326], ["O", 0.5612, 0.8321, 0.8009], ["O", 0.6781, 0.747, 0.3189], ["O", 0.0197, 0.3164, 0.295], ["O", 0.5907, 0.4099, 0.0135], ["O", 0.8415, 0.7795, 0.154], ["O", 0.421, 0.7373, 0.3859], ["Hf", 0.4614, 0.9029, 0.4481], ["O", 0.253, 0.5219, 0.9445], ["O", 0.9095, 0.5938, 0.4541], ["O", 0.3494, 0.9413, 0.3059], ["Hf", 0.7341, 0.4196, 0.1507], ["Hf", 0.1326, 0.1023, 0.7658], ["Hf", 0.7309, 0.2479, 0.7602], ["O", 0.3556, 0.247, 0.9348], ["O", 0.8503, 0.4765, 0.2786], ["O", 0.8385, 0.2784, 0.1367], ["O", 0.8382, 0.9814, 0.5361], ["O", 0.0789, 0.1975, 0.8984], ["O", 0.7238, 0.1857, 0.9416], ["O", 0.6324, 0.1873, 0.4144], ["Hf", 0.121, 0.0579, 0.0745]]}, "run_times": ["r²SCAN and HSE06 on the channel's crystal in our DFT code (8 atoms): 9 s on 16 vCPUs (AMD EPYC).", "melt, quench and vibrations of the glass with PET-MAD, 6 runs (110 atoms): 2,249 to 2,726 s each on 4 vCPUs (AMD EPYC).", "r²SCAN relaxation of the glass in our DFT code, 6 runs (110 atoms): 255 to 842 s each on 16 vCPUs (AMD EPYC).", "levels of the glass in our DFT code, once with HSE06 and twice with dielectric-dependent PBE0, 6 runs (110 atoms): 584 to 987 s each on 16 vCPUs (AMD EPYC, Intel Xeon).", "melt and quench of the insulator on the channel with PET-MAD, 10 runs (226 atoms): 1,140 to 4,640 s each on 16 vCPUs (AMD EPYC).", "r²SCAN relaxation of the stack in our DFT code, 10 runs (226 atoms): 101 to 424 s each on 16 vCPUs (AMD EPYC, Intel Xeon)."]}